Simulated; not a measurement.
{"formula": "Ba4Bi2O", "space_group": "I4mm", "property": "point defect", "of": {"defect": "F on O's site"}, "method": {"name": "DD-RSH-CAM supercell at one k-point, with the atoms held where r²SCAN+rVV10 left them after a search in PBEsol, and corrected for its size", "program": "VASP 6.6.1, with our DFT code for the band gap and the permittivities, and pydefect 0.10.1 for the correction", "known_error": "Seventeen donors' levels were 0.19 eV from measured ones on average, but the six deeper than 0.1 eV were 0.4 off and the worst 1.7."}, "notes": ["Charges from +1 to −1 were calculated, in a supercell of 56 atoms whose images lie 10.5 Å apart. There, at one mean-value k-point, away from Γ, VASP relaxed twelve defect structures with PBEsol, and then, with r²SCAN+rVV10, the best at each charge that the defect held. A relaxation stops, often at its first step in the second functional, once it is predicted to gain under 4 meV more in the first or 8 meV in the second, and that gain is counted. One that runs out of steps may have up to 50 meV left. The size correction (after Kumagai and Oba) uses a static permittivity of 19 to 24 by axis.", "Only the nearest neighbours are listed, so longer bonds may be left out.", "The remaining notes are on the crystal's structure and ground state.", "The ground state's two gaps alone don't show whether spin–orbit coupling has inverted the bands.", "Without spin–orbit coupling, the gap in r²SCAN+rVV10 of a compound of Pb, Bi or Po can be far wider than the real one, as it is in PbTe and Bi₂Te₃.", "With spin–orbit coupling a gap in r²SCAN+rVV10 is usually too narrow, unless the bands are inverted, so it needn't be nearer the real one than the gap without."], "caution": "Some of these results are doubtful; see the notes after them.", "values": {"host_band_gap_eV": 1.12, "stable_charges": [1, 0], "transition_levels": [{"charges": "+1/0", "above_valence_band_eV": 1.12, "below_conduction_band_eV": 0.0, "kind": "shallow donor"}]}, "structure": {"cell": {"a": 5.26, "c": 18.766}, "sites": [["Ba", "2a", 0, 0, 0], ["Ba", "2a", 0, 0, 0.3436], ["Ba", "4b", 0, 0.5, 0.1632], ["Bi", "2a", 0, 0, 0.5276], ["Bi", "2a", 0, 0, 0.8023], ["O", "2a", 0, 0, 0.144]], "relaxed_in": "r²SCAN+rVV10", "starting_structure": "a calculated one from the Materials Project"}, "ground_state": {"method": "r²SCAN+rVV10", "program": "our DFT code", "energy_above_hull_meV_per_atom": 0, "magnetic_order": "none"}, "notes_on_the_results": {"notes": ["VASP then ran DD-RSH-CAM on two of the defect's structures and on the perfect cell, with the atoms held. Those are the states that were stable in r²SCAN or might become so, and the hybrid hasn't tested any other charge. The valence-band top is the perfect cell's highest level, moved by r²SCAN's step from its k-point to the true top, and the gap of 1.1 eV is DD-RSH-CAM's by our DFT code. These values leave out spin–orbit coupling, which narrows the ground state's gap by 0.52 eV. DD-RSH-CAM's share of exact exchange falls from 100% at short range to 11% at long range, which is the inverse of the crystal's electronic permittivity, and is half way between at 0.4 Å.", "As the Fermi level rises through the gap, the defect's charge goes from +1 to 0. (+1/0) is shallow: no deeper state of its electron was found, and a hydrogen-like model with a calculated band mass of 0.22 free-electron masses binds it by under 0.01 eV. No negative state was found to be stable in the gap.", "Counting from the valence-band top, the study from r²SCAN+rVV10's energies, in HSE06's gap of 1.1 eV, has (+1/0) shallow, under 0.01 eV from the conduction-band bottom by a hydrogen-like model.", "At a charge of +1, it has 5 Ba at 2.75 to 2.87 Å, where O had 5 Ba at 2.65 to 2.70 Å.", "A shallow level's depth isn't the hybrid's own, since the model takes its mass and permittivity from the study in r²SCAN. In our tests on nine oxides of Zn, Cd or main-group metals, DD-RSH-CAM's gap was always wider than the measured one, by 0.7 eV on average. So this gap may be too wide, and levels may lie nearer one edge or both than is given."]}, "run_times": {"this_property": ["Our DFT code, r²SCAN DFPT permittivity and Born charges with their ground state (7 atoms, 100 k-points, 600-point k-mesh for the density and further k-points of its own for the field's response): 94 s on 4 vCPUs (AMD EPYC 9R45).", "Our DFT code, RPA@r²SCAN dielectric matrix at one q-point with its ground state (7 atoms, 9 k-points, 1,083 empty bands, 150 eV screening cutoff): 38 s on 16 vCPUs (AMD EPYC).", "Our DFT code, DD-RSH-CAM single point (7 atoms, 75 k-points): 40 s on 16 vCPUs (AMD EPYC).", "Our DFT code, DD-RSH-CAM's screened stand-in single point with band energies (7 atoms, 75 k-points, bands at 1 k-point): 74 s on 16 vCPUs (AMD EPYC).", "Our DFT code, r²SCAN single point, 2 runs (7 atoms): 6 s (36 k-points) and 18 s (147 k-points) on 4 vCPUs (Intel Xeon).", "Our DFT code, r²SCAN single point with band energies, 2 runs (7 atoms, 100 k-points): 8 s (bands at 3 k-points) and 15 s (bands at 59 k-points) on 4 vCPUs.", "Our DFT code, HSE06 single point with band energies (7 atoms, 75 k-points, bands at 1 k-point): 65 s on 16 vCPUs (AMD EPYC).", "Our DFT code, r²SCAN single point with band energies (7 atoms, 64 k-points, bands at 4 k-points): 9 s on 4 vCPUs (AMD EPYC).", "Our DFT code, r²SCAN DFPT Γ-point phonons, permittivity and Born charges with their ground state (7 atoms, 100 k-points, 600-point k-mesh for the density and further k-points of its own for the field's response): 52 s on 16 vCPUs (AMD EPYC).", "pydefect, finite-size charge corrections, 13 runs: 2 to 3 s each on 4 vCPUs, summing to 30 s.", "Its runs, timed or not, include those on the perfect crystal, and the semilocal search for the defect's structures."]}}